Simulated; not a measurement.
{"formula": "Ca2CuZn2P3", "space_group": "P6_3/mmc", "property": "point defect", "of": {"defect": "Zn vacancy"}, "method": {"name": "r²SCAN supercell at one k-point, searched from several starting structures in PBEsol, corrected for its size, and set against HSE06's band edges", "program": "VASP 6.6.1, with our DFT code for the band edges and the permittivity, and pydefect 0.10.1 for the correction", "known_error": "This sort of defect wasn't checked systematically, but donors' levels deeper than 0.1 eV were 0.4 eV from measured ones on average, and anion vacancies' 0.6 eV; formation energies were 0.5 eV off for Schottky and Frenkel pairs, nearly all in halides, and a like calculation of neutral oxygen vacancies was 0.8 eV off."}, "notes": ["Charges from +2 to −2 were calculated, in a supercell of 112 atoms whose images lie 10.6 Å apart. There, at one mean-value k-point, away from Γ, VASP relaxed 22 defect structures with PBEsol, and then, with r²SCAN, the best at each charge that the defect held. A relaxation stops, often at its first step in the second functional, once it is predicted to gain under 4 meV more in the first or 8 meV in the second, and that gain is counted. One that runs out of steps may have up to 50 meV left. The size correction (after Kumagai and Oba) uses a static permittivity of 16 to 20 by axis.", "At a charge of 0 or above, the vacancy's holes can bond the anions around it in many ways. So further starting structures brought those anions together, or moved one towards the empty site. The most promising new structures, if any, were also relaxed in r²SCAN, and count where it finds them clearly lower. A still lower one isn't ruled out."], "caution": "Some of these results are doubtful; see the notes after them.", "values": {"host_band_gap_eV": 0.88, "stable_charges": [-1, -2], "further_charges_may_be_stable": true, "transition_levels": [{"charges": "-1/-2", "above_valence_band_eV": null, "below_conduction_band_eV": null}], "formation_energy_with_fermi_level_at_valence_band_top_eV": {"-1": null, "-2": 0.9}, "formation_energy_with_fermi_level_in_mid_gap_eV": 0.02, "growth_for_these_energies": {"favours_the_defect": "most", "chemical_potentials_from_elements_at_0_K_eV": {"Zn": -0.69}, "in_equilibrium_with": ["solid Ca₃Cu₂Zn₂P₄ from the Materials Project", "solid Ca₅P₈ from the Materials Project", "solid Ca₂Cu₃P₄ from OQMD"]}, "opposite_growth": {"chemical_potentials_from_elements_at_0_K_eV": {"Zn": -0.1}, "in_equilibrium_with": ["solid CaZn₂P₂ from the Materials Project", "solid Cu₅Zn₈ from the Materials Project", "solid Ca₂ZnP₂ (structure by analogy)"], "adds_to_formation_energy_eV": 0.59}}, "structure": {"cell": {"a": 4.015, "c": 21.465}, "sites": [["Ca", "4e", 0, 0, 0.1586], ["Cu", "2c", "1/3", "2/3", 0.25], ["Zn", "4f", "1/3", "2/3", 0.5424], ["P", "2d", "1/3", "2/3", 0.75], ["P", "4f", "1/3", "2/3", 0.0749]], "relaxed_in": "r²SCAN", "starting_structure": "a measured one from the Crystallography Open Database"}, "ground_state": {"method": "r²SCAN", "program": "our DFT code", "energy_above_hull_meV_per_atom": 0, "magnetic_order": "none"}, "notes_on_the_results": {"notes": ["Aligned by the mean electrostatic potential, HSE06's valence-band top lies 0.30 eV below r²SCAN's, and its conduction-band bottom 0.14 eV above r²SCAN's, whose gap is 0.44 eV with the supercell's settings. Unless it is said below, a deep level stays put while those edges move, so its depth changes by that edge's shift.", "The level (−1/−2) isn't settled: at a charge of −1, not every starting structure settled in the search for a distortion that traps its hole. It isn't known whether the defect can turn positive.", "At a charge of −2, its 4 nearest P (at first 2.42 to 2.52 Å away) move about 0.05 Å outwards, and its 3 nearest Zn (at first 2.95 Å away) move about 0.2 Å inwards.", "These further numbers aren't settled. With a calculated band mass of 0.37 free-electron masses, a hydrogen-like model would bind the hole at a charge of −1 by roughly 0.065 eV.", "Whether a charge more positive than −1 is stable isn't known, since that turns on an energy that this method can't give.", "These numbers aren't settled, and are only for information. With the Fermi level at the valence-band top, the formation energy came out at 4.22 eV at a charge of +2, 4.18 eV at +1, 0.82 eV or less at 0 and 0.84 eV or less at −1. A bound isn't a run's energy, but that of the next charge with a weakly bound carrier added.", "With the Fermi level less than 0.43 eV below the conduction-band bottom its energy is below zero, so it would form until it had pushed the Fermi level back.", "The remaining notes are on the crystal's structure and ground state.", "In r²SCAN, a gap as narrow as this crystal's is often half the real one, or less."]}, "run_times": {"this_property": ["Our DFT code, r²SCAN single point (16 atoms, 72 k-points): 12 s on 4 vCPUs (AMD EPYC).", "Our DFT code, HSE06 single point with band energies (16 atoms, 98 k-points, bands at 1 k-point): 2.2 min on 16 vCPUs (AMD EPYC).", "Our DFT code, r²SCAN single point with band energies (16 atoms, 98 k-points, bands at 4 k-points): 12 s on 4 vCPUs (AMD EPYC).", "Our DFT code, r²SCAN DFPT Γ-point phonons, permittivity and Born charges with their ground state (16 atoms, 162 k-points, further k-points of its own for the field's response): 1.8 min on 16 vCPUs (AMD EPYC).", "pydefect, finite-size charge corrections, 18 runs: 2 to 3 s each on 4 vCPUs, summing to 46 s.", "Its runs, timed or not, include those on the perfect crystal, and any on an element, but not those behind its hull of competing phases."]}}